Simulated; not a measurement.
{"formula": "Ti3Sn7O20", "space_group": "Cmmm", "property": "point defect", "of": {"defect": "interstitial O"}, "method": {"name": "HSE06 supercell at one k-point, with the atoms held where r²SCAN left them after a search in PBEsol, and corrected for its size", "program": "VASP 6.6.1, with our DFT code for the band gap and the permittivities, and pydefect 0.10.1 for the correction", "known_error": "This sort of defect wasn't checked systematically, but donors' levels deeper than 0.1 eV were 0.3 eV from measured ones on average, and anion vacancies' 0.5 eV."}, "notes": ["Charges from 0 to −2 were calculated, in a supercell of 120 atoms whose images lie 9.4 Å apart. There, at one mean-value k-point, away from Γ, VASP relaxed nine defect structures with PBEsol, and then, with r²SCAN, the best at each charge that the defect held. A relaxation stops, often at its first step in the second functional, once it is predicted to gain under 4 meV more in the first or 8 meV in the second, and that gain is counted. One that runs out of steps may have up to 50 meV left. The size correction (after Kumagai and Oba) uses a static permittivity of 20 to 23 by axis.", "VASP then ran HSE06 on four of the defect's structures and on the perfect cell, with the atoms held. Those are the states that were stable in r²SCAN or might become so, and the hybrid hasn't tested any other charge. The valence-band top is the perfect cell's highest level, moved by r²SCAN's step from its k-point to the true top, and the gap of 3.7 eV is HSE06's by our DFT code. These values leave out spin–orbit coupling, which hardly changes the ground state's gap.", "Only its likeliest places were calculated, so a lower one may have been missed. Only the nearest neighbours are listed, so longer bonds may be left out.", "In such a compound of Ti, HSE06's gap may be too wide as well as too narrow, and the levels' depths err with it.", "The remaining notes are on the crystal's structure and ground state.", "The gap in r²SCAN is typically 20 to 30% too narrow, by our tests."], "caution": "Some of these results are doubtful; see the notes after them.", "values": {"host_band_gap_eV": 3.7, "stable_charges": [0, -2], "further_charges_may_be_stable": true, "transition_levels": [{"charges": "0/-2", "above_valence_band_eV": 2.72, "below_conduction_band_eV": 0.99}]}, "structure": {"cell": {"a": 6.657, "b": 6.662, "c": 15.678}, "sites": [["Ti", "2a", 0, 0, 0], ["Ti", "4l", 0, 0.5, 0.2995], ["Sn", "2c", 0.5, 0, 0.5], ["Sn", "4k", 0, 0, 0.1993], ["Sn", "4k", 0, 0, 0.3975], ["Sn", "4l", 0, 0.5, 0.0995], ["O", "4h", 0.1942, 0, 0.5], ["O", "4i", 0, 0.2972, 0], ["O", "8n", 0, 0.3088, 0.2032], ["O", "8n", 0, 0.3092, 0.3955], ["O", "8o", 0.1912, 0, 0.0959], ["O", "8o", 0.2029, 0, 0.2987]], "relaxed_in": "r²SCAN", "starting_structure": "a calculated one from the Materials Project"}, "ground_state": {"method": "r²SCAN", "program": "our DFT code", "energy_above_hull_meV_per_atom": 30, "magnetic_order": "none"}, "notes_on_the_results": {"notes": ["As the Fermi level rises through the gap, the defect's charge goes from 0 to −2. (0/−2) lies 2.72 eV above the valence-band top and 0.99 eV below the conduction-band bottom. It takes more than one electron at once (negative U), and there the charge −1 lies 0.60 eV higher. No positive state was found to be stable in the gap.", "Counting from the valence-band top, the study from r²SCAN's energies, in the same gap, has (0/−2) at 2.54 eV.", "At a charge of −2, it has 4 Sn at 2.12 to 2.45 Å and 4 O at 2.27 to 2.58 Å, and one O atom has moved 1.0 Å away from it. At a charge of 0, it has 1 O at 1.49 Å, and one O atom has moved 0.8 Å away from it.", "At a charge of 0, HSE06 leaves a force of 1.1 eV/Å, net of any in the perfect cell, on an atom, so that state might gain up to some tenths of an eV by relaxing.", "No run was made at a positive charge, since the search stops where PBEsol shows no level of the defect's own for more holes, so such a state isn't ruled out. Not every starting structure settled in the search for a distortion that traps a hole at a charge of −2, so a lower state at a charge of −1 may have been missed."]}, "run_times": {"this_property": ["Our DFT code, r²SCAN single point (30 atoms, 32 k-points): 15 s on 4 vCPUs (Intel Xeon 6975P-C).", "Our DFT code, HSE06 single point with band energies (30 atoms, 36 k-points, bands at 2 k-points): 78 s on 16 vCPUs (AMD EPYC 9R45).", "Our DFT code, r²SCAN single point with band energies (30 atoms, 50 k-points, bands at 4 k-points): 11 s on 4 vCPUs (AMD EPYC 9R45).", "Our DFT code, r²SCAN DFPT Γ-point phonons, permittivity and Born charges with their ground state (30 atoms, 50 k-points, further k-points of its own for the field's response): 5.3 min on 4 vCPUs (AMD EPYC 9R45).", "pydefect, finite-size charge corrections, 18 runs: 2 to 8 s each on 4 vCPUs, summing to 67 s.", "Its runs, timed or not, include those on the perfect crystal, and the semilocal search for the defect's structures."]}}